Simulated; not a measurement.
{"formula": "SnClF", "space_group": "Pnma", "property": "phonon spectrum", "method": {"name": "harmonic phonons by finite displacements in r²SCAN+rVV10", "program": "The DFT code for the forces and phonopy 4.13 for the interpolation, with our own scripts for the force constants and sums", "known_error": "In our tests of r²SCAN on insulators without moments, the highest optical frequency at Γ, without any longitudinal shift, was typically 1.3% from the measured one (91 crystals) and the entropy at 298 K 1.2% (62), with nine in ten within about 6 and 4%, but one soft polar mode was 30% too low."}, "notes": ["The force constants are from frozen waves at 9 distinct wavevectors, on a superlattice that is at least 14 Å across.", "The LO–TO splitting is from Born charges and ε∞ found by perturbation theory with r²SCAN.", "The optical frequencies at Γ are without the shift of the longitudinal modes.", "The sums over the modes are given whether or not the crystal survives to each temperature, and leave out anharmonicity and thermal expansion.", "An instability between the calculated wavevectors could be missed, as could a weak one to a uniform strain.", "The Debye temperature is that of a Debye spectrum with the same mean frequency, and can lie far from the usual one, which rests on the sound waves.", "A negative frequency is an imaginary one.", "Wavevectors q are in the reciprocal axes of the conventional cell.", "The values leave out spin–orbit coupling.", "The remaining notes are on the crystal's structure and ground state.", "The gap of a halide in r²SCAN+rVV10 is typically 25 to 35% too narrow, by our tests."], "caution": "Some of these results are doubtful; see the notes after them.", "structure": {"cell": {"a": 6.039, "b": 4.32, "c": 10.141}, "sites": [["Sn", "4c", 0.2117, 0.25, 0.0893], ["Cl", "4c", 0.3958, 0.25, 0.865], ["F", "4c", 0.3956, 0.25, 0.5224]], "relaxed_in": "r²SCAN+rVV10", "starting_structure": "a measured one from the Crystallography Open Database"}, "values": {"has_imaginary_modes": null, "highest_frequency_cm-1": 394, "optical_frequencies_at_gamma_cm-1": [10, 22, 32, 37, 38, 50, 66, 75, 85, 86, 95, 115, 118, 124, 125, 142, 151, 151, 152, 157, 159, 191, 195, 210, 224, 234, 249, 314, 314, 316, 329, 330, 359], "highest_longitudinal_frequency_at_gamma_cm-1": 394, "frequencies_at_zone_boundary_cm-1": {"q = (1/2, 0, 0)": [13, 13, 22, 22, 41, 41, 47, 47, 73, 73, 92, 92, 103, 103, 111, 111, 116, 116, 128, 128, 149, 149, 174, 174, 200, 200, 225, 225, 273, 273, 315, 315, 329, 329, 349, 349], "q = (1/2, 0, 1/2)": [13, 13, 20, 20, 41, 41, 49, 49, 71, 71, 94, 94, 103, 103, 110, 110, 113, 113, 129, 129, 149, 149, 174, 174, 201, 201, 236, 236, 263, 263, 315, 315, 329, 329, 349, 349], "q = (0, 0, 1/2)": [14, 14, 15, 15, 36, 36, 38, 38, 48, 48, 82, 82, 90, 90, 121, 121, 122, 122, 147, 147, 152, 152, 158, 158, 193, 193, 232, 232, 244, 244, 314, 314, 329, 329, 361, 361], "q = (0, 1/2, 1/2)": [48, 48, 64, 64, 66, 66, 67, 67, 74, 74, 86, 86, 102, 102, 103, 103, 143, 143, 148, 148, 183, 183, 186, 186, 236, 236, 238, 238, 240, 240, 242, 242, 350, 350, 356, 356], "q = (0, 1/2, 0)": [50, 50, 62, 62, 66, 66, 70, 70, 72, 72, 87, 87, 102, 102, 102, 102, 143, 143, 148, 148, 182, 182, 185, 185, 233, 233, 240, 240, 241, 241, 243, 243, 349, 349, 357, 357], "q = (1/2, 1/2, 0)": [51, 51, 51, 51, 70, 70, 70, 70, 89, 89, 89, 89, 120, 120, 120, 120, 142, 142, 142, 142, 167, 167, 167, 167, 237, 237, 237, 237, 243, 243, 243, 243, 354, 354, 354, 354], "q = (1/2, 1/2, 1/2)": [53, 53, 53, 53, 68, 68, 68, 68, 89, 89, 89, 89, 120, 120, 120, 120, 142, 142, 142, 142, 167, 167, 167, 167, 238, 238, 238, 238, 242, 242, 242, 242, 354, 354, 354, 354]}, "dispersion_cm-1": {"(ζ, 0, 0)": {"ζ = 0": [0, 0, 0, 10, 22, 32, 37, 38, 52, 66, 75, 86, 95, 115, 118, 124, 124, 125, 142, 151, 151, 152, 157, 159, 195, 200, 210, 224, 249, 295, 313, 314, 316, 329, 330, 394], "ζ = 1/4*": [-11, 14, 19, 35, 36, 38, 39, 44, 59, 68, 81, 82, 106, 108, 113, 115, 121, 123, 131, 144, 149, 150, 165, 168, 199, 201, 219, 225, 255, 287, 312, 315, 329, 329, 329, 378], "ζ = 1/2": [13, 13, 22, 22, 41, 41, 47, 47, 73, 73, 92, 92, 103, 103, 111, 111, 116, 116, 128, 128, 149, 149, 174, 174, 200, 200, 225, 225, 273, 273, 315, 315, 329, 329, 349, 349]}, "(0, ζ, 0)": {"ζ = 0": [0, 0, 0, 10, 22, 37, 38, 50, 66, 75, 85, 86, 95, 115, 118, 124, 125, 133, 142, 151, 152, 157, 159, 191, 195, 210, 224, 234, 249, 308, 313, 314, 316, 329, 330, 359], "ζ = 1/4*": [33, 34, 38, 41, 56, 62, 78, 78, 79, 83, 87, 90, 95, 103, 108, 114, 115, 121, 151, 154, 168, 170, 189, 196, 214, 227, 228, 229, 252, 256, 272, 290, 301, 321, 369, 384], "ζ = 1/2": [50, 50, 62, 62, 66, 66, 70, 70, 72, 72, 87, 87, 102, 102, 102, 102, 143, 143, 148, 148, 182, 182, 185, 185, 233, 233, 240, 240, 241, 241, 243, 243, 349, 349, 357, 357]}, "(0, 0, ζ)": {"ζ = 0": [0, 0, 0, 10, 22, 32, 37, 38, 50, 66, 75, 85, 92, 95, 115, 118, 124, 125, 142, 151, 151, 152, 157, 159, 191, 195, 224, 234, 243, 249, 313, 314, 329, 330, 359, 363], "ζ = 1/4*": [8, 11, 12, 19, 20, 36, 37, 38, 47, 61, 77, 85, 91, 92, 117, 119, 123, 125, 144, 150, 151, 152, 157, 159, 192, 195, 227, 234, 243, 247, 314, 314, 329, 330, 359, 362], "ζ = 1/2": [14, 14, 15, 15, 36, 36, 38, 38, 48, 48, 82, 82, 90, 90, 121, 121, 122, 122, 147, 147, 152, 152, 158, 158, 193, 193, 232, 232, 244, 244, 314, 314, 329, 329, 361, 361]}}, "density_of_states": {"bin_width_cm-1": 20, "percent_of_modes": [1, 5, 8, 11, 9, 12, 4, 6, 6, 5, 2, 8, 5, 3, 1, 4, 2, 2, 4, 1]}, "mean_frequency_cm-1": 159, "mean_frequency_by_element_cm-1": {"Sn": 100, "Cl": 143, "F": 235}, "debye_temperature_of_the_mean_frequency_K": 305, "widest_gap_cm-1": 0, "zero_point_energy_meV_per_atom": 29.6, "vibrational_free_energy_meV_per_atom": {"50 K": 28, "100 K": 23, "200 K": -1, "298 K": -35, "600 K": -183, "1000 K": -438}, "vibrational_entropy_J_per_K_mol_atoms": {"50 K": 6.5, "100 K": 15.4, "200 K": 28.9, "298 K": 37.9, "600 K": 54.8, "1000 K": 67.4}, "isochoric_heat_capacity_J_per_K_mol_atoms": {"50 K": 9.4, "100 K": 16.4, "200 K": 21.8, "298 K": 23.4, "600 K": 24.5, "1000 K": 24.8}, "isochoric_specific_heat_at_298_K_J_per_g_K": 0.405, "mean_on_site_force_constant_N_per_m": {"Sn": 105, "Cl": 53, "F": 72}, "rms_displacement_along_one_axis_at_298_K_Å": null, "rms_displacement_along_one_axis_at_0_K_Å": null, "rms_displacement_by_axis_at_298_K_Å": null}, "ground_state": {"method": "r²SCAN+rVV10", "program": "dft", "energy_above_hull_meV_per_atom": 0, "magnetic_order": "none"}, "notes_on_the_results": {"notes": ["No mode is imaginary at the wavevectors that were calculated. Between them the interpolation dips to 11i cm⁻¹ in a few modes, which is probably its own error. Calculated directly at q = (1/3, 0, 0), where it gave 11i, the lowest mode is 12 cm⁻¹.", "The zone's boundary is listed only where a wave doubles the cell. The softest mode there has 98% of its kinetic energy on Sn, and moves the atoms mostly along b. Sn moves furthest.", "The spectrum has no gap wider than 6 cm⁻¹.", "The displacements are unsettled and may be far off, and the sums at 50 to 200 K are less sure than the rest, since they rest on the longest waves, which the interpolation makes too soft.", "A mode at Γ or on the zone's boundary is too soft, beside the calculation's noise, to be sure of its frequency or that it's real.", "The dispersion's lines are in the reciprocal axes of the conventional cell, and run from Γ up to the wave that doubles the primitive cell. A point with * is interpolated, which is least sure for the lowest branches, and can make a real mode imaginary. At ζ = 0 the longitudinal modes have their shift for that direction. Here the interpolation may well make the lowest modes too soft.", "The remaining notes are on the crystal's structure and ground state.", "Learned potentials relaxed some other structures of this formula and put them higher, and DFT didn't calculate them, so one may still be lower."]}, "run_times": {"this_property": ["r²SCAN+rVV10 single point, 14 runs (12 atoms): from 9 s (36 k-points) to 19 s (48 k-points) on 4 vCPUs (AMD EPYC), summing to 3.5 min.", "r²SCAN+rVV10 single point, 68 runs: from 9 s (24 atoms, 24 k-points) to 27 s (48 atoms, 12 k-points) on 16 vCPUs (AMD EPYC), summing to 17 min.", "r²SCAN DFPT permittivity and Born charges with their ground state (12 atoms, 36 k-points, further k-points of its own for the field's response): 15 s on 16 vCPUs (AMD EPYC).", "phonopy, phonon spectrum and thermal properties from given force constants (12 atoms): 3 s on 4 vCPUs (AMD EPYC).", "phonopy, phonon density of states from given force constants (12 atoms): 2 s on 4 vCPUs (AMD EPYC).", "phonopy, phonon dispersion from given force constants (12 atoms): 2 s on 4 vCPUs (AMD EPYC).", "Together these used 4.9 vCPU-hours."]}}